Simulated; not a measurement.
{"formula": "SrNbVO6", "space_group": "P3", "property": "surface energy and band edges", "of": {"face": "(1 0 -1 1)", "terminations": ["2 O, with Nb at 0.32 Å beneath it as cut", "O, with O at 0.14 Å and V at 0.35 Å beneath it as cut"]}, "method": {"name": "r²SCAN on a slab", "program": "dft"}, "notes": ["The cut breaks 5.6 Sr–O (2.51 to 2.55 Å), 2.8 Nb–O (1.87 Å) and 2.8 V–O (1.74 Å) bonds per nm², for the two new faces together.", "The slab's two sides differ, so its energy and stress are their means, and any pair of numbers is in the order of the terminations.", "The slab is bare and stoichiometric. A learned potential (PET-OMat) chose its cut.", "The remaining notes are on the crystal's structure and ground state.", "In our tests on thirteen oxides of pentavalent V, the gap in r²SCAN was from 13% narrower than the measured one to 30% wider, and more often wider."], "caution": "Some of these results are doubtful; see the notes after them.", "values": {"mean_surface_energy_J_per_m2": null, "ionisation_energy_eV": null, "electron_affinity_eV": null}, "structure": {"cell": {"a": 5.161, "c": 5.337}, "sites": [["Sr", "1a", 0, 0, 0], ["Nb", "1b", "1/3", "2/3", 0.4476], ["V", "1c", "2/3", "1/3", 0.5534], ["O", "3d", 0.3841, 0.0158, 0.2974], ["O", "3d", 0.3946, 0.3824, 0.704]], "relaxed_in": "r²SCAN", "starting_structure": "a calculated one from the Alexandria database", "slab": {"atoms": 45, "thickness_A": 17.1, "surface_cell": {"a": 5.16, "b": 7.42, "gamma": 69.7}}}, "ground_state": {"method": "r²SCAN", "program": "dft", "energy_above_hull_meV_per_atom": 47, "magnetic_order": "none"}, "notes_on_the_results": {"notes": ["As cut, the slab has an electric field inside, from a polar cut or from charge that passes between its sides, and it wasn't relaxed. Another termination of this face needn't have one. Such a field tilts a slab's levels, and makes its energy depend on its thickness. So its figures are unreliable, and none is given as a value."], "on_the_method": {"known_error": "None applies, since it gives no value."}}, "run_times": {"this_property": ["The learned potential PET-OMat, first guess at the structure, which DFT may not use (9 atoms): 7 s on 4 vCPUs (AMD EPYC).", "The learned potential PET-OMat, screening and relaxations of candidate slabs, 5 runs (at most 128 atoms): from 2.0 min (1 face) to 8.5 min (12 faces) on 16 vCPUs, summing to 18 min.", "r²SCAN single point, 11 runs (cell with vacuum): from 15 s (54 atoms, 6 k-points) to 52 s (81 atoms, 9 k-points) on 16 vCPUs, summing to 5.9 min.", "r²SCAN single point, 6 runs: from 11 s (9 atoms, 96 k-points) to 48 s (36 atoms, 6 k-points, cell with vacuum) on 4 vCPUs, summing to 1.9 min.", "r²SCAN relaxation in a fixed cell, 4 runs (cell with vacuum): from 16 s (36 atoms, 6 k-points, 7 steps) to 1.7 min (90 atoms, 8 k-points, 10 steps) on 16 vCPUs (AMD EPYC), summing to 3.4 min.", "r²SCAN single point with band energies, 2 runs (cell with vacuum): 59 s (54 atoms, 12 k-points, bands at 29 k-points) and 84 s (90 atoms, 8 k-points, bands at 22 k-points) on 16 vCPUs (AMD EPYC).", "r²SCAN single point with band energies (9 atoms, 4×4×4 k-mesh, bands at 1 k-point): 6 s on 4 vCPUs (AMD EPYC).", "HSE06 single point with band energies (9 atoms, 4×4×4 k-mesh, bands at 3 k-points): 17 s on 16 vCPUs (AMD EPYC).", "HSE06 single point, 2 runs (6 k-points, cell with vacuum): 92 s (54 atoms) and 97 s (36 atoms) on 16 vCPUs.", "Together these used 8.9 vCPU-hours.", "These runs were for 6 cuts of its faces together."]}}